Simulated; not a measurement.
{"formula": "La4SnGeTe2", "space_group": "P2/m", "property": "plasma frequency and Fermi velocity", "method": {"name": "r²SCAN+rVV10", "program": "The DFT code and BoltzTraP2 26.3.1", "known_error": "In our tests on 28 metals, its plasma frequencies missed the measured ones by 13% in the median and were mostly too high, most of all in the magnets Fe and FeSn, at 1.7 and 2.6 times the measured."}, "notes": ["BoltzTraP2 interpolated the bands from 4312 irreducible k-points. The sums over the Fermi surface are at 300 K, without spin–orbit coupling. The plasma frequency is Drude's, unscreened. All electrons are taken to have one mean free path λ, which isn't calculated. Correlations that make electrons heavier are left out."], "caution": "Some of these results are doubtful; see the notes after them.", "structure": {"cell": {"a": 7.911, "b": 4.541, "c": 7.967, "beta": 109.19}, "sites": [["La", "2m", 0.2647, 0, 0.7719], ["La", "2n", 0.2529, 0.5, 0.2346], ["Sn", "1a", 0, 0, 0], ["Ge", "1e", 0.5, 0.5, 0], ["Te", "1f", 0, 0.5, 0.5], ["Te", "1g", 0.5, 0, 0.5]], "relaxed_in": "r²SCAN+rVV10", "starting_structure": "a calculated one from the Alexandria database"}, "values": {"plasma_frequency_eV": 1.08, "rms_fermi_velocity_1e5_m_per_s": 3.57, "resistivity_times_mean_free_path_1e-16_ohm_m2": 163, "lowest_plasma_frequency_eV": 0.98, "highest_plasma_frequency_eV": 1.2, "resistivity_times_mean_free_path_along_best_axis_1e-16_ohm_m2": 144, "resistivity_times_mean_free_path_along_worst_axis_1e-16_ohm_m2": 191}, "ground_state": {"method": "r²SCAN+rVV10", "program": "dft", "energy_above_hull_meV_per_atom": 32, "magnetic_order": "none"}, "notes_on_the_results": {"notes": ["The plasma frequency is 1.20 eV at 14° from a, 1.05 along b and 0.98 at 14° from the normal to the ab plane, with a root mean square of 1.08. On their own k-mesh, these sums have 0.12 states per eV and atom at the Fermi level.", "The resistivity times λ is 144 × 10⁻¹⁶ Ω m² at 6° from a, 160 along b and 191 at 6° from the normal to the ab plane, with a harmonic mean of 163.", "In this method it has few carriers, whose number rests on a slight overlap of the bands, so these figures are only rough."]}, "run_times": {"this_property": ["r²SCAN+rVV10 single point with band energies, 10 runs (8 atoms, 168 k-points): from 14 s (bands at 78 k-points) to 65 s (bands at 2,156 k-points) on 16 vCPUs (AMD EPYC), summing to 5.6 min.", "BoltzTraP2, band interpolation and Boltzmann transport, 4 runs (8 atoms, 7 bands): from 3 s (78 irreducible k-points) to 8 s (1,584 irreducible k-points) on 4 vCPUs (AMD EPYC), summing to 17 s.", "BoltzTraP2, band interpolation and Boltzmann transport (8 atoms, 7 bands, 4,312 irreducible k-points): 62 s on 32 vCPUs (AMD EPYC).", "Together these used 2.1 vCPU-hours."]}}